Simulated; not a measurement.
{"material": "amorphous SiO₂/largely crystalline HfO₂ with an oxide layer of 75% P and 25% Ge", "family": "dipole layers between amorphous silica and largely crystalline hafnia", "design": {"dopant": "P", "codopant": "Ge", "share": 25}, "added_cations_1e14_per_cm2": {"Ge": 1.81, "P": 5.44}, "method": "Learned potentials made this structure. NEP89 quenched the two films, and PET-MAD relaxed them, and then, with every mass set to 25 u, melted the middle of the stack at 5000 K, held it at 3200 K for 4.5 ps, cooled it to 1400 K in 9 ps and then to 100 K, and relaxed it. r²SCAN at 500 eV (PAW, Γ point, dipole correction) then relaxed it for up to 12 steps, towards 0.12 eV/Å. Atoms tagged 0 stayed where the potentials put them, and those tagged 2 moved as one body. The undoped stacks' and crystalline oxides' values were calculated beforehand in the DFT code, with the same PAW files. A threshold shift is the vacuum step of a blank, which is the same stack with a layer of HfO₂, less this stack's. In trials with P alone, no chain of bonds joined the silica to the hafnia in 3 of 16 cells. The shift of such a cell is that of two separate faces with the oxide between them, and not of a bonded gate stack.", "check_against_measurements": "This method missed its check: for six elements, differences between mean shifts were 0.32 V off, where 0.25 was allowed and predicting no change gives 0.44. That supports a large change's direction, and not its size. The other quantities are unchecked. No measured shift was compared for Ge. No measured shift was compared for P.", "limits": "There is no silicon channel, gate metal or fixed charge, and the layer was put at the interface by hand. The potentials have no explicit long-range electrostatics. PET-MAD's energies favour large dipoles more than r²SCAN's do, so it probably exaggerates differences between layers. The slab's free faces can set its gap. The melt's height is fixed by an assumed volume for each oxide, which the added thickness mostly repeats.", "note": "This is one small glass. Its step scatters from glass to glass by 0.6 to 1.2 V, depending on the layer, so only the mean of many is a prediction. A state's shares are as the DFT code divides it among the atoms, and another division would give other shares.", "zero_of_the_shifts": "The blank only adds HfO₂ to HfO₂, which should shift nothing, yet its vacuum step lies 0.26 ± 0.05 V from that of the stack with no layer, for an unknown cause. So the zero of these shifts is unsure by about that much, and those from the blank were mostly more negative than the measured ones. This layer's mean shift is negative from the blank and positive from the stack with no layer, so the calculation doesn't show which way it moves a threshold.", "threshold_shift_of_all_cells_V": {"mean": -0.185, "standard_error": 0.107, "cells": 119, "mean_from_the_stack_with_no_layer": 0.08}, "r2SCAN": {"vacuum_step_hafnia_less_silica_eV": -1.691, "slab_gap_eV": 3.674, "highest_filled_state_shares": {"Si": 0.05, "O": 0.95, "Hf": 0.0, "Ge": 0.0, "P": 0.0}, "lowest_empty_state_shares": {"Si": 0.0, "O": 0.4, "Hf": 0.59, "Ge": 0.01, "P": 0.0}, "threshold_shift_V": 0.064, "largest_force_left_eV_per_angstrom": 0.101, "dopants": {"Ge": {"effective_coordination_number": 3.94, "oxygen_bond_angstrom": 1.748, "share_of_its_oxygens_on_Si": 0.38, "share_of_its_oxygens_on_Hf": 0.5}, "P": {"effective_coordination_number": 3.91, "oxygen_bond_angstrom": 1.537, "share_of_its_oxygens_on_Si": 0.35, "share_of_its_oxygens_on_Hf": 0.52}}, "Si_O_Si_bridges": 43, "oxygens_on_one_Si": 11, "O_O_bonds": 0}, "structure_from_the_learned_potentials": {"cell_angstrom": [10.5, 10.5, 30.0], "elements": "Si Si O O Si O O Si O Si Si Si O O O O Si Si O O O O Si O O O O O Si O Si O O O O O Si O Si O Si O O O O O O O O O Si O Si Si Si Si O Si O O O O O Si Si O O O O O O Si O O O O O O Hf O O O O O Hf O O Hf O Hf O O Hf O O O Hf Hf O Hf Hf O O Hf O O O O Hf Hf O Hf Hf Hf O O O O Hf O O O O O O O Hf O Hf Hf O O Hf O O O O Hf Hf Hf O Hf O O O O O O Ge O O P O P O O O P O O P O Ge P O O P O O O O", "tags": "100111101110010111010010101001011010100111000111111010001110000100111010112212212112222221111121121222211212222121211112221111112122212121211122111111111111111111111111111", "positions_angstrom": [[7.24, 3.629, 12.087], [10.06, 7.42, 6.31], [2.42, 7.739, 7.448], [3.265, 8.223, 9.836], [10.303, 9.646, 13.376], [0.799, 3.287, 9.647], [6.074, 5.618, 10.02], [6.4, 3.985, 6.856], [5.187, 10.298, 10.417], [4.254, 1.288, 14.055], [8.555, 1.219, 11.922], [7.18, 6.887, 6.003], [9.618, 8.591, 7.362], [4.361, 1.17, 12.473], [2.889, 2.609, 8.372], [0.978, 9.535, 10.075], [0.585, 3.072, 11.241], [7.447, 4.837, 9.587], [6.654, 5.325, 5.914], [0.5, 4.58, 11.775], [2.307, 5.9, 5.652], [6.117, 7.909, 5.273], [4.964, 5.045, 11.068], [0.992, 3.598, 6.846], [3.987, 4.227, 10.082], [8.722, 7.001, 5.444], [1.576, 6.965, 11.058], [6.251, 1.048, 8.42], [8.091, 9.01, 7.726], [5.672, 4.028, 12.149], [3.432, 8.661, 8.298], [2.68, 0.959, 10.409], [4.259, 5.014, 14.445], [0.709, 1.144, 8.294], [7.55, 3.497, 10.493], [4.889, 4.062, 7.426], [0.868, 6.085, 12.177], [2.571, 5.163, 8.127], [4.986, 8.916, 5.898], [1.947, 6.028, 13.448], [1.705, 0.228, 9.274], [0.816, 8.851, 12.475], [0.806, 8.001, 5.406], [0.138, 6.085, 7.071], [6.625, 2.439, 6.275], [4.346, 3.727, 16.537], [7.534, 0.858, 10.766], [9.836, 6.65, 12.421], [9.819, 2.079, 11.394], [8.611, 5.827, 10.288], [3.556, 6.19, 13.52], [2.778, 10.134, 8.291], [1.963, 8.575, 11.039], [1.266, 2.675, 8.181], [3.678, 4.028, 8.492], [6.469, 0.862, 6.795], [4.211, 6.11, 12.05], [3.847, 0.181, 11.255], [7.702, 2.29, 12.854], [7.447, 4.266, 8.055], [7.717, 10.283, 6.739], [4.834, 8.659, 7.504], [3.55, 8.438, 5.211], [6.606, 0.115, 9.707], [1.484, 5.181, 6.901], [7.299, 7.582, 7.489], [1.602, 2.427, 12.389], [7.573, 9.406, 9.202], [9.029, 10.386, 12.676], [5.354, 0.035, 5.87], [3.122, 9.414, 11.948], [2.321, 7.546, 5.833], [8.395, 6.067, 18.957], [6.347, 1.361, 16.814], [3.634, 4.32, 24.738], [6.079, 7.815, 24.785], [7.825, 0.956, 21.14], [6.399, 6.063, 22.973], [7.516, 0.815, 23.253], [2.484, 4.322, 21.186], [3.678, 6.06, 22.777], [10.288, 4.032, 20.876], [2.303, 7.897, 21.21], [8.933, 9.562, 22.776], [7.517, 4.314, 23.259], [8.887, 7.815, 24.734], [3.633, 0.816, 24.728], [2.268, 7.812, 23.255], [6.074, 0.81, 24.778], [4.101, 2.001, 20.726], [2.889, 5.368, 18.735], [10.43, 1.959, 19.494], [8.03, 9.614, 20.324], [1.728, 0.284, 17.549], [8.881, 0.817, 24.73], [5.056, 0.282, 20.468], [1.31, 3.969, 19.465], [10.181, 6.062, 24.362], [3.09, 2.822, 19.201], [2.268, 4.314, 23.259], [4.932, 9.56, 24.357], [6.398, 2.565, 22.971], [1.153, 9.563, 22.975], [7.878, 5.424, 17.098], [5.024, 5.202, 20.267], [6.078, 4.31, 24.789], [7.707, 9.456, 15.882], [8.926, 2.568, 22.777], [4.93, 6.061, 24.365], [2.264, 0.815, 23.258], [3.677, 2.571, 22.779], [9.443, 5.881, 20.709], [7.519, 7.812, 23.259], [6.376, 6.686, 19.771], [1.149, 6.062, 22.968], [7.871, 0.451, 18.582], [0.758, 5.985, 19.904], [7.779, 7.631, 21.065], [8.82, 2.712, 20.596], [8.885, 4.32, 24.735], [3.681, 9.56, 22.773], [1.148, 2.563, 22.968], [2.59, 0.731, 21.09], [6.769, 8.637, 18.845], [4.753, 7.709, 20.416], [6.034, 5.683, 17.95], [10.28, 0.377, 18.239], [9.822, 9.597, 19.719], [10.18, 9.562, 24.364], [3.15, 6.172, 20.614], [0.829, 7.81, 24.785], [0.824, 0.815, 24.786], [4.93, 2.563, 24.364], [7.827, 4.452, 21.119], [0.828, 4.311, 24.785], [8.082, 3.298, 18.602], [3.637, 7.814, 24.727], [3.603, 9.412, 20.658], [10.179, 2.563, 24.362], [6.334, 9.868, 17.282], [6.514, 4.509, 15.534], [4.504, 4.259, 18.485], [6.404, 9.561, 22.965], [8.927, 6.065, 22.776], [9.906, 9.187, 16.972], [2.816, 8.922, 18.741], [5.287, 8.398, 16.151], [2.848, 1.633, 14.734], [6.961, 2.024, 18.269], [5.626, 2.628, 19.291], [9.218, 4.193, 16.25], [4.17, 8.816, 15.236], [0.492, 0.355, 14.253], [10.351, 3.175, 16.41], [9.656, 8.619, 14.535], [8.13, 4.903, 12.605], [0.825, 3.715, 17.452], [8.98, 8.596, 15.927], [4.562, 10.187, 14.591], [8.553, 7.128, 16.235], [8.434, 6.271, 11.843], [0.531, 3.122, 14.992], [1.287, 1.86, 14.003], [5.128, 3.971, 15.261], [4.292, 10.495, 17.525], [5.194, 2.591, 14.493], [2.922, 9.85, 17.549], [3.856, 7.699, 14.226], [7.426, 7.299, 12.068], [9.844, 1.774, 16.749], [2.857, 9.03, 16.116]]}, "structure_after_r2SCAN": {"cell_angstrom": [10.5, 10.5, 30.0], "elements": "Si Si O O Si O O Si O Si Si Si O O O O Si Si O O O O Si O O O O O Si O Si O O O O O Si O Si O Si O O O O O O O O O Si O Si Si Si Si O Si O O O O O Si Si O O O O O O Si O O O O O O Hf O O O O O Hf O O Hf O Hf O O Hf O O O Hf Hf O Hf Hf O O Hf O O O O Hf Hf O Hf Hf Hf O O O O Hf O O O O O O O Hf O Hf Hf O O Hf O O O O Hf Hf Hf O Hf O O O O O O Ge O O P O P O O O P O O P O Ge P O O P O O O O", "tags": "100111101110010111010010101001011010100111000111111010001110000100111010112212212112222221111121121222211212222121211112221111112122212121211122111111111111111111111111111", "positions_angstrom": [[7.248, 3.66, 12.081], [10.06, 7.42, 6.31], [2.42, 7.739, 7.448], [3.25, 8.196, 9.819], [10.279, 9.632, 13.259], [0.772, 3.309, 9.614], [6.057, 5.624, 9.965], [6.4, 3.985, 6.856], [5.147, 10.23, 10.34], [4.243, 1.267, 13.926], [8.517, 1.237, 11.884], [7.18, 6.887, 6.003], [9.618, 8.591, 7.362], [4.363, 1.161, 12.352], [2.889, 2.609, 8.372], [0.95, 9.498, 10.015], [0.544, 3.084, 11.197], [7.442, 4.856, 9.57], [6.654, 5.325, 5.914], [0.432, 4.583, 11.742], [2.307, 5.9, 5.652], [6.117, 7.909, 5.273], [4.962, 5.055, 11.023], [0.992, 3.598, 6.846], [3.995, 4.189, 10.074], [8.722, 7.001, 5.444], [1.537, 6.94, 10.979], [6.251, 1.048, 8.42], [8.091, 9.01, 7.726], [5.684, 4.08, 12.128], [3.432, 8.661, 8.298], [2.637, 0.94, 10.383], [4.179, 5.011, 14.292], [0.709, 1.144, 8.294], [7.557, 3.529, 10.49], [4.889, 4.062, 7.426], [0.815, 6.09, 12.111], [2.571, 5.163, 8.127], [4.986, 8.916, 5.898], [1.895, 6.048, 13.375], [1.677, 0.209, 9.251], [0.806, 8.824, 12.393], [0.806, 8.001, 5.406], [0.138, 6.085, 7.071], [6.625, 2.439, 6.275], [4.299, 3.699, 16.334], [7.441, 0.889, 10.774], [9.804, 6.684, 12.365], [9.789, 2.076, 11.341], [8.589, 5.858, 10.266], [3.501, 6.206, 13.391], [2.778, 10.134, 8.291], [1.938, 8.547, 10.984], [1.266, 2.675, 8.181], [3.678, 4.028, 8.492], [6.469, 0.862, 6.795], [4.168, 6.136, 11.938], [3.822, 0.146, 11.182], [7.715, 2.318, 12.846], [7.447, 4.266, 8.055], [7.717, 10.283, 6.739], [4.834, 8.659, 7.504], [3.55, 8.438, 5.211], [6.581, 0.098, 9.694], [1.484, 5.181, 6.901], [7.299, 7.582, 7.489], [1.603, 2.437, 12.291], [7.59, 9.418, 9.204], [9.008, 10.373, 12.567], [5.354, 0.035, 5.87], [3.092, 9.397, 11.9], [2.321, 7.546, 5.833], [8.305, 6.064, 18.703], [6.298, 1.36, 16.53], [3.547, 4.302, 24.475], [5.992, 7.796, 24.523], [7.728, 0.951, 20.885], [6.312, 6.044, 22.711], [7.429, 0.797, 22.991], [2.396, 4.313, 20.934], [3.591, 6.041, 22.515], [10.183, 4.036, 20.626], [2.214, 7.886, 20.949], [8.846, 9.544, 22.514], [7.429, 4.296, 22.997], [8.8, 7.797, 24.472], [3.546, 0.797, 24.466], [2.18, 7.794, 22.993], [5.987, 0.792, 24.516], [4.014, 1.983, 20.469], [2.804, 5.344, 18.49], [10.33, 1.946, 19.266], [7.935, 9.609, 20.08], [1.624, 0.331, 17.3], [8.794, 0.799, 24.467], [4.964, 0.259, 20.199], [1.211, 3.963, 19.228], [10.094, 6.044, 24.1], [3.008, 2.817, 18.965], [2.18, 4.296, 22.997], [4.845, 9.542, 24.094], [6.311, 2.547, 22.709], [1.066, 9.545, 22.713], [7.791, 5.402, 16.857], [4.937, 5.195, 20.03], [5.991, 4.292, 24.526], [7.601, 9.426, 15.64], [8.839, 2.55, 22.515], [4.843, 6.043, 24.102], [2.177, 0.796, 22.995], [3.59, 2.552, 22.516], [9.349, 5.884, 20.447], [7.432, 7.794, 22.996], [6.29, 6.673, 19.51], [1.061, 6.044, 22.706], [7.782, 0.459, 18.338], [0.652, 5.967, 19.621], [7.692, 7.616, 20.81], [8.725, 2.708, 20.342], [8.798, 4.302, 24.472], [3.593, 9.542, 22.51], [1.06, 2.545, 22.705], [2.503, 0.722, 20.827], [6.696, 8.641, 18.592], [4.651, 7.704, 20.117], [5.946, 5.67, 17.712], [10.174, 0.377, 18.002], [9.729, 9.613, 19.496], [10.093, 9.544, 24.102], [3.07, 6.163, 20.352], [0.742, 7.792, 24.522], [0.736, 0.796, 24.524], [4.842, 2.545, 24.102], [7.72, 4.443, 20.854], [0.741, 4.292, 24.523], [8.0, 3.318, 18.331], [3.55, 7.795, 24.465], [3.503, 9.403, 20.39], [10.091, 2.545, 24.1], [6.243, 9.879, 17.047], [6.454, 4.521, 15.306], [4.423, 4.246, 18.262], [6.316, 9.543, 22.703], [8.84, 6.047, 22.514], [9.771, 9.178, 16.798], [2.719, 8.952, 18.466], [5.177, 8.352, 16.037], [2.834, 1.566, 14.617], [6.889, 2.034, 17.988], [5.553, 2.605, 19.031], [9.144, 4.203, 15.979], [4.122, 8.819, 15.072], [0.473, 0.332, 14.136], [10.252, 3.171, 16.182], [9.617, 8.593, 14.38], [8.137, 4.931, 12.594], [0.708, 3.707, 17.24], [8.879, 8.578, 15.73], [4.605, 10.172, 14.453], [8.46, 7.114, 16.025], [8.402, 6.295, 11.819], [0.493, 3.102, 14.803], [1.284, 1.824, 13.879], [5.071, 3.969, 15.06], [4.196, 10.56, 17.291], [5.156, 2.598, 14.307], [2.828, 9.911, 17.298], [3.816, 7.712, 14.065], [7.378, 7.303, 12.054], [9.716, 1.781, 16.518], [2.774, 9.093, 15.873]]}, "run_times": ["melt and quench of 2 cells with the learned potential PET-MAD, 64 runs (171 atoms): 2,592 to 8,457 s each on 4 vCPUs (AMD EPYC, Intel Xeon).", "r²SCAN relaxation, 127 runs (171 atoms): 116 to 1,870 s each on 16 vCPUs (AMD EPYC, Intel Xeon).", "HSE06 single point, 4 runs (171 atoms): 499 to 594 s each on 16 vCPUs (AMD EPYC)."]}